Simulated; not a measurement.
{"formula": "Sc6FeIr5", "space_group": "Immm", "property": "altermagnetism and spin splitting", "method": {"name": "r²SCAN", "program": "dft", "known_error": "Its classing of a given order agreed with a second analysis for all 137 antiferromagnets in our tests, so it is as sure as the calculated order and structure."}, "notes": ["In the calculated order, spins are opposed in all of the Fe–Fe pairs at 4.57 Å and in none at 6.36 Å. The real crystal's pattern can be another.", "The values leave out spin–orbit coupling.", "The remaining notes are on the crystal's structure and ground state.", "r²SCAN puts the magnetic metals Cr, Fe and Co too low in energy beside many of their compounds, so one that has been made can seem unstable, most of all where that element is among its competing phases.", "r²SCAN can give a metal moments that are too large, or that the real one lacks, and can choose the wrong order."], "caution": "The crystal's structure or ground state is in some doubt; see the notes after the results.", "structure": {"cell": {"a": 4.566, "b": 6.361, "c": 13.712}, "sites": [["Sc", "4g", 0, 0.2499, 0], ["Sc", "8l", 0, 0.2502, 0.3328], ["Fe", "2b", 0, 0.5, 0.5], ["Ir", "2c", 0.5, 0.5, 0], ["Ir", "4i", 0, 0, 0.1655], ["Ir", "4j", 0.5, 0, 0.3335]], "relaxed_in": "r²SCAN", "starting_structure": "a calculated one from the Alexandria database"}, "values": {"is_altermagnet": false, "largest_spin_moment_within_a_sphere_μB": 2.41}, "ground_state": {"method": "r²SCAN", "program": "dft", "energy_above_hull_meV_per_atom": 30, "magnetic_order": "antiferromagnetic"}, "notes_on_the_results": {"notes": ["It isn't an altermagnet, since a translation takes one spin's atoms to the other's, which makes the two spins' bands the same at every k-point. None of the orders that were searched is one.", "The remaining notes are on the crystal's structure and ground state.", "In its magnetic order, a distortion strains the crystal by up to 1.6% and shifts atoms by up to 0.03 Å, which is averaged out in the structure that is given."]}}